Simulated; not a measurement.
{"formula": "LiNb10O18", "space_group": "P2_1/c", "property": "electric field gradients and quadrupole couplings", "method": {"name": "r²SCAN", "program": "dft", "known_error": "In our tests on 74 crystals, 83 quadrupole couplings of various elements lay typically 10% from the measured ones, and within 25% four times in five, though small ones can be far off."}, "notes": ["The gradients are for atoms at rest. Vzz is the tensor's principal value of largest size. A coupling is the size of eQVzz/h, for the isotope's tabulated quadrupole moment Q (Stone, IAEA, INDC(NDS)-0833, 2021). A site's number counts its element's sites in the structure's order."], "caution": "Some of these results are doubtful; see the notes after them.", "values": {"sites": {"Li": {"Vzz_1e21_V_per_m2": -0.07, "asymmetry": 0.87, "isotope": "7Li", "quadrupole_coupling_size_MHz": 0.072, "highest_NQR_line_MHz": 0.041}, "Nb1": {"Vzz_1e21_V_per_m2": -11.4, "asymmetry": 0.1, "Vzz_axis": "towards a neighbouring O", "isotope": "93Nb", "quadrupole_coupling_size_MHz": 88.1, "highest_NQR_line_MHz": 14.7}, "Nb2": {"Vzz_1e21_V_per_m2": -4.95, "asymmetry": 0.59, "Vzz_axis": "at 84° to its shortest bond (to O)", "isotope": "93Nb", "quadrupole_coupling_size_MHz": 38.3, "highest_NQR_line_MHz": 6.19}, "Nb3": {"Vzz_1e21_V_per_m2": 6.55, "asymmetry": 0.15, "Vzz_axis": "towards a neighbouring O", "isotope": "93Nb", "quadrupole_coupling_size_MHz": 50.7, "highest_NQR_line_MHz": 8.43}, "Nb4": {"Vzz_1e21_V_per_m2": -5.77, "asymmetry": 0.73, "Vzz_axis": "at 65° to its shortest bond (to O)", "isotope": "93Nb", "quadrupole_coupling_size_MHz": 44.6, "highest_NQR_line_MHz": 7.1}, "Nb5": {"Vzz_1e21_V_per_m2": 3.77, "asymmetry": 0.51, "Vzz_axis": "at 26° to its shortest bond (to O)", "isotope": "93Nb", "quadrupole_coupling_size_MHz": 29.2, "highest_NQR_line_MHz": 4.76}, "O1": {"Vzz_1e21_V_per_m2": 1.35, "asymmetry": 0.15, "isotope": "17O", "quadrupole_coupling_size_MHz": 0.836, "highest_NQR_line_MHz": 0.25}, "O2": {"Vzz_1e21_V_per_m2": -1.24, "asymmetry": 0.86, "isotope": "17O", "quadrupole_coupling_size_MHz": 0.769, "highest_NQR_line_MHz": 0.208}, "O3": {"Vzz_1e21_V_per_m2": 2.85, "asymmetry": 0.81, "isotope": "17O", "quadrupole_coupling_size_MHz": 1.76, "highest_NQR_line_MHz": 0.481}, "O4": {"Vzz_1e21_V_per_m2": -1.58, "asymmetry": 0.33, "isotope": "17O", "quadrupole_coupling_size_MHz": 0.978, "highest_NQR_line_MHz": 0.287}, "O5": {"Vzz_1e21_V_per_m2": 1.51, "asymmetry": 0.46, "isotope": "17O", "quadrupole_coupling_size_MHz": 0.933, "highest_NQR_line_MHz": 0.269}, "O6": {"Vzz_1e21_V_per_m2": 2.7, "asymmetry": 0.91, "isotope": "17O", "quadrupole_coupling_size_MHz": 1.67, "highest_NQR_line_MHz": 0.448}, "O7": {"Vzz_1e21_V_per_m2": -1.35, "asymmetry": 0.84, "isotope": "17O", "quadrupole_coupling_size_MHz": 0.836, "highest_NQR_line_MHz": 0.227}, "O8": {"Vzz_1e21_V_per_m2": 1.98, "asymmetry": 0.25, "isotope": "17O", "quadrupole_coupling_size_MHz": 1.22, "highest_NQR_line_MHz": 0.362}, "O9": {"Vzz_1e21_V_per_m2": -3.26, "asymmetry": 0.29, "isotope": "17O", "quadrupole_coupling_size_MHz": 2.02, "highest_NQR_line_MHz": 0.595}}}, "structure": {"cell": {"a": 7.895, "b": 9.393, "c": 10.229, "beta": 110.25}, "sites": [["Li", "2a", 0, 0, 0], ["Nb", "4e", 0.0065, 0.1154, 0.6704], ["Nb", "4e", 0.1762, 0.6259, 0.1252], ["Nb", "4e", 0.1979, 0.1251, 0.4823], ["Nb", "4e", 0.3927, 0.1104, 0.2695], ["Nb", "4e", 0.3856, 0.6388, 0.4414], ["O", "4e", 0.0118, 0.2391, 0.85], ["O", "4e", 0.1913, 0.7449, 0.4637], ["O", "4e", 0.2012, 0.0021, 0.3001], ["O", "4e", 0.1947, 0.5145, 0.3062], ["O", "4e", 0.2038, 0.2461, 0.1455], ["O", "4e", 0.4102, 0.0087, 0.0916], ["O", "4e", 0.3975, 0.5034, 0.1114], ["O", "4e", 0.4126, 0.7292, 0.2793], ["O", "4e", 0.4218, 0.2377, 0.4291]], "relaxed_in": "r²SCAN", "starting_structure": "a calculated one from the Materials Project"}, "ground_state": {"method": "r²SCAN", "program": "dft", "energy_above_hull_meV_per_atom": 32, "magnetic_order": "none", "kind_of_order_is_decided_in_this_method": false}, "notes_on_the_results": {"notes": ["By Löwdin's projections, Nb1's d orbitals hold 3.60 electrons, and dxy + dx²−y² − (dxz + dyz)/2 − dz² is −0.58, with z along the axis of Vzz; Nb3's d orbitals hold 3.64 electrons, and dxy + dx²−y² − (dxz + dyz)/2 − dz² is +0.34, with z along the axis of Vzz; Nb4's d orbitals hold 3.11 electrons, and dxy + dx²−y² − (dxz + dyz)/2 − dz² is −0.04, with z along the axis of Vzz. These counts move charge from anions to cations, so they compare only between sites with like neighbours, and to about 0.03 electron. A positive imbalance makes Vzz more positive, but uneven p orbitals, which aren't counted, often outweigh it.", "At Li, O1, O2, O3, O4, O5, O6, O7, O8 and O9, a coarser mesh of k-points may change the gradient by up to a quarter, or by 0.04 × 10²¹ V/m² where it is small.", "Where the asymmetry is near 1, Vzz's sign and axis say little.", "The remaining notes are on the crystal's structure and ground state.", "The magnetic order is undecided, since the lowest states are too close to rank with confidence.", "The ground state's Fermi level lies about 0.3 eV above a gap of about 0.4 eV, with 2 electrons between them for every 58 atoms."]}, "run_times": {"this_property": ["r²SCAN single point with electric field gradients, 2 runs (58 atoms): 71 s (150 k-points) and 71 s (72 k-points) on 16 vCPUs.", "r²SCAN single point (58 atoms, 120 k-points): 1.7 min on 16 vCPUs (AMD EPYC).", "Together these used 65 vCPU-minutes."]}}